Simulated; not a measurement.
{"formula": "SrCuO2(O2)", "space_group": "P-1", "property": "infrared spectrum", "method": {"name": "r²SCAN, from the harmonic vibrations at Γ and the Born charges, with those charges from Berry phases, and with the electronic permittivity in HSE06", "program": "dft", "known_error": "In our tests of r²SCAN on 200 measured infrared and Raman lines of 41 crystals, half of the frequencies were within 1.6% and nine in ten within 7%, soft ones worst, but no intensity was compared with a measurement; none of those tests was on a magnet."}, "notes": ["In our tests HSE06's electronic permittivity was 5% below the measured one in MnO, and 7 to 25% below PBEsol+U's in four oxides.", "By symmetry, the optical modes are 18Ag, seen in Raman spectra alone; and 15Au, seen in infrared spectra alone.", "Only a few kinds of bond are examined in naming a mode's motion, so it may also stretch others.", "The lines are at their harmonic, transverse frequencies. Stability away from Γ wasn't calculated. Intensities are areas, averaged over directions and for a mole of the formula as it's written. A relative one has the largest as 100, and is null where symmetry forbids the line. Only the main shares of the kinetic energy are given.", "The remaining notes are on the crystal's structure and ground state.", "r²SCAN can choose the wrong magnetic order, or give one to a crystal that really has none."], "caution": "The crystal's structure or ground state is in some doubt; see the notes after the results.", "values": {"infrared_active_lines": 15, "strongest_line_cm-1": 669, "its_intensity_km_per_mol": 514, "total_intensity_km_per_mol": 1778, "highest_polar_longitudinal_frequency_cm-1": 1137, "lines": [{"frequency_cm-1": 92, "symmetry": "Ag", "relative_intensity": null, "raman_active": true, "kinetic_energy": "Sr 48%, O 36%, Cu 16%"}, {"frequency_cm-1": 99, "symmetry": "Ag", "relative_intensity": null, "raman_active": true, "kinetic_energy": "Sr 63%, O 20%, Cu 16%"}, {"frequency_cm-1": 111, "symmetry": "Au", "relative_intensity": 10, "raman_active": false, "kinetic_energy": "Sr 48%, O 37%, Cu 16%"}, {"frequency_cm-1": 116, "symmetry": "Au", "relative_intensity": 9, "raman_active": false, "kinetic_energy": "Sr 46%, O 41%"}, {"frequency_cm-1": 140, "symmetry": "Ag", "relative_intensity": null, "raman_active": true, "kinetic_energy": "Sr 42%, O 33%, Cu 25%"}, {"frequency_cm-1": 149, "symmetry": "Ag", "relative_intensity": null, "raman_active": true, "kinetic_energy": "Sr 92%"}, {"frequency_cm-1": 171, "symmetry": "Ag", "relative_intensity": null, "raman_active": true, "kinetic_energy": "O 49%, Sr 33%, Cu 18%"}, {"frequency_cm-1": 172, "symmetry": "Au", "relative_intensity": 23, "raman_active": false, "kinetic_energy": "Sr 45%, O 42%"}, {"frequency_cm-1": 178, "symmetry": "Au", "relative_intensity": 4, "raman_active": false, "kinetic_energy": "O 51%, Cu 38%"}, {"frequency_cm-1": 189, "symmetry": "Au", "relative_intensity": 11, "raman_active": false, "kinetic_energy": "O 55%, Cu 29%, Sr 16%"}, {"frequency_cm-1": 207, "symmetry": "Ag", "relative_intensity": null, "raman_active": true, "kinetic_energy": "O 58%, Cu 32%"}, {"frequency_cm-1": 221, "symmetry": "Ag", "relative_intensity": null, "raman_active": true, "kinetic_energy": "O 80%, Cu 18%", "motion": "shifts O₂ groups"}, {"frequency_cm-1": 232, "symmetry": "Ag", "relative_intensity": null, "raman_active": true, "kinetic_energy": "O 58%, Cu 38%"}, {"frequency_cm-1": 268, "symmetry": "Ag", "relative_intensity": null, "raman_active": true, "kinetic_energy": "O 88%"}, {"frequency_cm-1": 268, "symmetry": "Au", "relative_intensity": 1, "raman_active": false, "kinetic_energy": "O 97%", "motion": "turns O₂ groups"}, {"frequency_cm-1": 285, "symmetry": "Au", "relative_intensity": 16, "raman_active": false, "kinetic_energy": "O 92%"}, {"frequency_cm-1": 298, "symmetry": "Ag", "relative_intensity": null, "raman_active": true, "kinetic_energy": "O 75%, Cu 25%"}, {"frequency_cm-1": 318, "symmetry": "Au", "relative_intensity": 4, "raman_active": false, "kinetic_energy": "O 80%, Cu 19%"}, {"frequency_cm-1": 322, "symmetry": "Ag", "relative_intensity": null, "raman_active": true, "kinetic_energy": "O 74%, Cu 26%"}, {"frequency_cm-1": 337, "symmetry": "Au", "relative_intensity": 26, "raman_active": false, "kinetic_energy": "O 84%, Cu 15%"}, {"frequency_cm-1": 375, "symmetry": "Ag", "relative_intensity": null, "raman_active": true, "kinetic_energy": "O 85%"}, {"frequency_cm-1": 377, "symmetry": "Au", "relative_intensity": 32, "raman_active": false, "kinetic_energy": "O 92%"}, {"frequency_cm-1": 389, "symmetry": "Ag", "relative_intensity": null, "raman_active": true, "kinetic_energy": "O 88%"}, {"frequency_cm-1": 499, "symmetry": "Au", "relative_intensity": 3, "raman_active": false, "kinetic_energy": "O 100%", "motion": "turns O₂ groups"}, {"frequency_cm-1": 508, "symmetry": "Ag", "relative_intensity": null, "raman_active": true, "kinetic_energy": "O 98%", "motion": "turns O₂ groups"}, {"frequency_cm-1": 557, "symmetry": "Ag", "relative_intensity": null, "raman_active": true, "kinetic_energy": "O 88%", "motion": "stretches Cu–O"}, {"frequency_cm-1": 579, "symmetry": "Au", "relative_intensity": 41, "raman_active": false, "kinetic_energy": "O 84%, Cu 16%", "motion": "stretches Cu–O"}, {"frequency_cm-1": 591, "symmetry": "Au", "relative_intensity": 37, "raman_active": false, "kinetic_energy": "O 88%", "motion": "stretches Cu–O"}, {"frequency_cm-1": 600, "symmetry": "Ag", "relative_intensity": null, "raman_active": true, "kinetic_energy": "O 91%", "motion": "stretches Cu–O"}, {"frequency_cm-1": 669, "symmetry": "Au", "relative_intensity": 100, "raman_active": false, "kinetic_energy": "O 68%, Cu 32%", "motion": "stretches Cu–O"}, {"frequency_cm-1": 679, "symmetry": "Ag", "relative_intensity": null, "raman_active": true, "kinetic_energy": "O 75%, Cu 25%", "motion": "stretches Cu–O"}, {"frequency_cm-1": 1125, "symmetry": "Au", "relative_intensity": 29, "raman_active": false, "kinetic_energy": "O 100%", "motion": "stretches O–O"}, {"frequency_cm-1": 1181, "symmetry": "Ag", "relative_intensity": null, "raman_active": true, "kinetic_energy": "O 100%", "motion": "stretches O–O"}]}, "structure": {"cell": {"a": 4.476, "b": 5.661, "c": 6.469, "alpha": 76.23, "beta": 87.42, "gamma": 86}, "sites": [["Sr", "2i", 0.217, 0.0728, 0.2131], ["Cu", "2i", 0.1937, 0.3979, 0.655], ["O", "2i", 0.0692, 0.707, 0.5089], ["O", "2i", 0.269, 0.1007, 0.8158], ["O", "2i", 0.2882, 0.5942, 0.1216], ["O", "2i", 0.4896, 0.5389, 0.7782]], "relaxed_in": "r²SCAN", "starting_structure": "a calculated one from the Alexandria database"}, "ground_state": {"method": "r²SCAN", "program": "dft", "energy_above_hull_meV_per_atom": 91, "magnetic_order": "antiferromagnetic"}, "notes_on_the_results": {"notes": ["The Born charges, as means over directions and each element's atoms, are 2.63 for Sr, 1.56 for Cu and −1.05 for O. A line's dipole needn't follow from the mean Born charges, since their principal values run from 0.67 to 2.74 for Cu and from −2.57 to 0.58 for O.", "The remaining notes are on the crystal's structure and ground state.", "Against the structure on which the magnetic orders were first compared, the lowest one's relaxation strains the crystal by up to 3.5% and shifts atoms by up to 0.12 Å.", "Where a spin is spread over several atoms, as here, the gap in r²SCAN was typically about half of HSE06's in our tests."]}, "run_times": {"this_property": ["r²SCAN finite-difference Γ-point phonons with their ground state (12 atoms, 144 k-points, spin-polarised): 8.5 min on 16 vCPUs (AMD EPYC).", "r²SCAN single point with Berry-phase polarisation, 37 runs (12 atoms, 378 k-points, spin-polarised): 30 to 41 s each on 16 vCPUs (AMD EPYC), summing to 21 min.", "HSE06 single point (12 atoms, 60 k-points, spin-polarised): 57 s on 16 vCPUs (AMD EPYC).", "HSE06 DFPT permittivity and Born charges with their ground state (12 atoms, 60 k-points, further k-points of its own for the field's response, spin-polarised): 5.2 min on 32 vCPUs (AMD EPYC).", "Together these used 11 vCPU-hours."]}}